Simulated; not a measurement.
{"series": "Core levels after adsorption of MoF6 on α-Al₂O₃(0001)", "what_changes": "how the surface is ended", "about": "These values are gathered from the members' own records, and the series may have further members that aren't given here. A pair of members is compared in the methods that have both. The methods disagree on it if two put it in opposite orders, each by more than any stated margin, and it's otherwise too close to tell if one is within that margin. Signs are counted likewise. A percentage is null where the mean size is within the margin. Agreement between methods doesn't show that they're right.", "quantities": [{"quantity": "F 1s binding energy from the clean face's vacuum level, in eV", "methods_and_checks": ["Plane-wave PAW DFT in VASP 6.6.1, as the difference of total energies with and without a core hole, corrected on a surface for the hole's periodic images. Each functional takes the same structure, which r²SCAN+rVV10 in our DFT code relaxed, mostly from a learned potential's proposal. Each element's binding energies are tied to one measured line, so the functionals' agreement on their size shows little, and it's their changes between members that test them. The runs have a frozen core, and on our test molecules r²SCAN's 2p shifts of Al, Si, P and S were on average 6 to 7% larger than all-electron PySCF's, by up to 0.6 eV, and some metals' were off by as large a share or more. A small shift whose initial- and final-state parts nearly cancel can be off by a larger one. A member with unlike atoms of an element gives the sort that its note names. Unless the quantity names an element, that atom can be of another element from one member to the next, as the one that binds comes first. Outside metals each face has its own zero, its vacuum level, so a change of binding energy between faces includes that of their potentials, and spectra wouldn't show it as it stands. Members can differ in their site and coverage, and their own records have the known errors."], "members": [{"member": "bare α-Al₂O₃(0001)", "note": "1s of F in MoF6, bonded to Mo, and to Al of the surface; its own record has a doubt; its sort is unchecked against measurements", "r²SCAN": 691.0, "HSE06": 691.01, "PBEsol": 690.95}, {"member": "hydroxylated α-Al₂O₃(0001), with 15.3 bridging OH per nm²", "note": "1s of F in MoF6, bonded to Mo; the mean of 5 at 688.84 and 1 at 689.37 in r²SCAN; its own record has a doubt; its sort is unchecked against measurements. At least one line's energy was slow to settle, probably as electrons drifted into a level that the hole pulls down, so every functional's value may include some or all of that transfer. At least one line's values, but for PBEsol's, are from a second start, which stops sooner, with less transfer of electrons, and where a transfer is real the first may be the better.", "r²SCAN": 688.92, "HSE06": 689.03, "PBEsol": 688.87}], "agreement": {"margin": 0.1, "all methods": {"on_each_member's_sign": {"agree": 2, "disagree": 0}, "on_each_pair's_order": {"agree": 1, "disagree": 0}}, "HSE06 against r²SCAN": {"on_each_member's_sign": {"agree": 2, "disagree": 0}, "on_each_pair's_order": {"agree": 1, "disagree": 0}, "mean_difference": 0.06, "mean_absolute_difference_as_percent_of_the_mean_size": 0.0, "mean_absolute_difference_in_changes_between_members_as_percent_of_their_mean_size": 4.8}, "PBEsol against r²SCAN": {"on_each_member's_sign": {"agree": 2, "disagree": 0}, "on_each_pair's_order": {"agree": 1, "disagree": 0}, "mean_difference": -0.05, "mean_absolute_difference_as_percent_of_the_mean_size": 0.0, "mean_absolute_difference_in_changes_between_members_as_percent_of_their_mean_size": 0.0}}}, {"quantity": "shift from free MoF6's F bonded to Mo, in eV", "methods_and_checks": ["Plane-wave PAW DFT in VASP 6.6.1, as the difference of total energies with and without a core hole, corrected on a surface for the hole's periodic images. Each functional takes the same structure, which r²SCAN+rVV10 in our DFT code relaxed, mostly from a learned potential's proposal. Each element's binding energies are tied to one measured line, so the functionals' agreement on their size shows little, and it's their changes between members that test them. The runs have a frozen core, and on our test molecules r²SCAN's 2p shifts of Al, Si, P and S were on average 6 to 7% larger than all-electron PySCF's, by up to 0.6 eV, and some metals' were off by as large a share or more. A small shift whose initial- and final-state parts nearly cancel can be off by a larger one. A member with unlike atoms of an element gives the sort that its note names. Unless the quantity names an element, that atom can be of another element from one member to the next, as the one that binds comes first. Outside metals each face has its own zero, its vacuum level, so a change of binding energy between faces includes that of their potentials, and spectra wouldn't show it as it stands. Members can differ in their site and coverage, and their own records have the known errors."], "members": [{"member": "bare α-Al₂O₃(0001)", "note": "1s of F in MoF6, bonded to Mo, and to Al of the surface; counted from free MoF6's F bonded to Mo; its own record has a doubt; its sort is unchecked against measurements", "r²SCAN": -2.14, "HSE06": -2.2, "PBEsol": -2.14}, {"member": "hydroxylated α-Al₂O₃(0001), with 15.3 bridging OH per nm²", "note": "1s of F in MoF6, bonded to Mo; the mean of 5 at -4.31 and 1 at -3.78 in r²SCAN; counted from free MoF6's F bonded to Mo; its own record has a doubt; its sort is unchecked against measurements. At least one line's energy was slow to settle, probably as electrons drifted into a level that the hole pulls down, so every functional's value may include some or all of that transfer. At least one line's values, but for PBEsol's, are from a second start, which stops sooner, with less transfer of electrons, and where a transfer is real the first may be the better.", "r²SCAN": -4.22, "HSE06": -4.18, "PBEsol": -4.23}], "agreement": {"margin": 0.1, "all methods": {"on_each_member's_sign": {"agree": 2, "disagree": 0}, "on_each_pair's_order": {"agree": 1, "disagree": 0}}, "HSE06 against r²SCAN": {"on_each_member's_sign": {"agree": 2, "disagree": 0}, "on_each_pair's_order": {"agree": 1, "disagree": 0}, "mean_difference": -0.01, "mean_absolute_difference_as_percent_of_the_mean_size": 1.6, "mean_absolute_difference_in_changes_between_members_as_percent_of_their_mean_size": 4.8}, "PBEsol against r²SCAN": {"on_each_member's_sign": {"agree": 2, "disagree": 0}, "on_each_pair's_order": {"agree": 1, "disagree": 0}, "mean_difference": -0.005, "mean_absolute_difference_as_percent_of_the_mean_size": 0.2, "mean_absolute_difference_in_changes_between_members_as_percent_of_their_mean_size": 0.5}}}, {"quantity": "shift from the substrate's own line, of a surface atom that the species has changed, in eV", "methods_and_checks": ["Plane-wave PAW DFT in VASP 6.6.1, as the difference of total energies with and without a core hole, corrected on a surface for the hole's periodic images. Each functional takes the same structure, which r²SCAN+rVV10 in our DFT code relaxed, mostly from a learned potential's proposal. Each element's binding energies are tied to one measured line, so the functionals' agreement on their size shows little, and it's their changes between members that test them. The runs have a frozen core, and on our test molecules r²SCAN's 2p shifts of Al, Si, P and S were on average 6 to 7% larger than all-electron PySCF's, by up to 0.6 eV, and some metals' were off by as large a share or more. A small shift whose initial- and final-state parts nearly cancel can be off by a larger one. A member with unlike atoms of an element gives the sort that its note names. Unless the quantity names an element, that atom can be of another element from one member to the next, as the one that binds comes first. Outside metals each face has its own zero, its vacuum level, so a change of binding energy between faces includes that of their potentials, and spectra wouldn't show it as it stands. Members can differ in their site and coverage, and their own records have the known errors."], "members": [{"member": "bare α-Al₂O₃(0001)", "note": "1s of surface O bonded to Al, and to Mo of the species; its own record has a doubt; its sort is unchecked against measurements. Its energy was slow to settle, probably as electrons drifted into a level that the hole pulls down, so every functional's value may include some or all of that transfer. Its values, but for PBEsol's, are from a second start, which stops sooner, with less transfer of electrons, and where a transfer is real the first may be the better.", "HSE06": 1.94, "PBEsol": 1.58}, {"member": "hydroxylated α-Al₂O₃(0001), with 15.3 bridging OH per nm²", "note": "1s of surface O bonded to H and Al, and to Mo of the species; its own record has a doubt; its sort is unchecked against measurements. Its energy was slow to settle, probably as electrons drifted into a level that the hole pulls down, so every functional's value may include some or all of that transfer. Its values, but for PBEsol's, are from a second start, which stops sooner, with less transfer of electrons, and where a transfer is real the first may be the better.", "HSE06": 2.24, "PBEsol": 1.95}]}]}